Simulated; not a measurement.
{"material": "Hf0.5Zr0.5O2 with La on 12.5% of the cation sites and compensating vacancies on 3.12% of the O sites, as a (111) film at +2% biaxial strain", "wanted": "its permittivity, stiffness and piezoelectric constants", "series": ["Hf0.5Zr0.5O2 with 2n La on cation sites and n anion vacancies, in a cell of 32 formula units, as a (111) film at +2% strain: the number n changes", "Hf0.5Zr0.5O2 with 4 X on cation sites and 2 anion vacancies, in a cell of 32 formula units, as a (111) film at +2% strain: the element X changes", "Hf0.5Zr0.5O2 with 4 La on cation sites and 2 anion vacancies, in a cell of 32 formula units, as a (111) film: the strain changes", "Fluorite oxides with 4 La on cation sites and 2 anion vacancies, in a cell of 32 formula units, as a (111) film at +2% strain: the host changes"], "method": "Plane-wave PAW DFT in our DFT code, at 0 K, in a neutral periodic cell of 32 formula units, Hf14Zr14La4O62, with a smooth cutoff centred at 570 eV (510 in HSE06). Structures were searched with the learned potential PET-MAD, and relaxed on the forces of r²SCAN+rVV10. The cations are in one fixed quasi-random arrangement. Vacancies and guest anions are on the lowest sites that a search of each stress-free phase found. The search for the tetragonal phase leans against forms in which Hf and Zr lose their eighth bond, so such a form can lie lower. The film is a bulk cell with no surfaces, whose plane is held at this strain from the same composition's stress-free polar phase (positive is tensile). It can stretch and shear out of that plane. The other phases are clamped to that plane, each in the lowest of the orientations that fit it best. One that wasn't found may last in an orientation that fits less well. Values in r²SCAN, PBEsol and LDA are each relaxed again in that functional, on its own lattice. Gaps are between the last filled and the first empty level on four k-points that include Γ, after a search for lower electronic states, and HSE06's are on the r²SCAN+rVV10 structures. Optical permittivities and Born charges are by perturbation theory, on k-points that our DFT code refines. The ions' harmonic response, the stiffness and the Berry phases are by finite differences on the k-point (¼, ¼, ¼).", "definitions": "Permittivities are relative and at fixed strain, stiffnesses are at fixed field, and piezoelectric constants are the proper ones. All are those of one domain, with no part from moving walls, hopping defects or a change of phase. Axes 1, 2 and 3 are x, y and z, which lie along or near each cell's a, b and c. In the polar phase a is the long axis, and c points along the polarisation as counted from the fluorite structure. The tetragonal phase has a cell like the fluorite's, and its fourfold axis is that of its largest shift, which is usually a. d33f is along the normal of the film, with the plane across it clamped. A mean is a third of the trace. Stiffnesses are the slopes of the stress in the strained state, and C13 is that of σ3. The effective polar frequency is that at which one vibration with all the Born charges' strength would give the ions' part of the permittivity. The shifts are means along axis 3, for a field or a strain along it, and linearity is tested only there. Coordinations are Hoppe's effective ones.", "known_errors": ["Mean errors of r²SCAN+rVV10 against measurements at room temperature, with marks that were set beforehand: monoclinic and polar fluorites' static permittivity, 17% on 4 values (mark 25%); bulk yttria-stabilised zirconia's static permittivity, 21% on 4 values (mark 20%) and 44% on 1 change with doping, which misses; doped tetragonal and cubic films' static permittivity, 41% on 6 values (mark 25%), which misses; yttria-stabilised zirconia's optical permittivity, 9% on 1 value (mark 10%).", "For HfO2 and its alloys alone, the sizes were off by these amounts: static permittivity −31 to +145% (8 values).", "For ZrO2 and its alloys alone, the sizes were off by these amounts: static permittivity −11 to +27% (6 values); optical permittivity +9% (1 value).", "Laboratories differ by up to about half on these permittivities. Stiffnesses, piezoelectric constants, strained films and uncompensated vacancies weren't checked against measurements.", "Against denser k-meshes, in one or two doped cells, the semilocal permittivities, stiffnesses and e33 moved by 0.2% at most, and the shears' e by under 2%, but the one k-point splits tetragonal HfO2's two equal principal values by up to 6%.", "In 16 polar cells VASP, along our DFT code's patterns of shifts, differed on average by 2.9% in the ions' part of ε33, 3.7% in e33 and 0.6% in C33.", "In 3 doped hafnias, the standard deviation between two or three quasi-random arrangements was 0 to 2% in the monoclinic phase's mean static permittivity, 1 to 5% in the polar one's, 18 to 39% in the tetragonal one's and 7 to 43% in e33.", "In 5 doped zirconias, the standard deviation between two or three quasi-random arrangements was 0 to 1% in the monoclinic phase's mean static permittivity, 1 to 10% in the polar one's, 2 to 7% in the tetragonal one's and 3 to 32% in e33."], "doubts": ["Some of these results are doubtful; see the notes after them."], "phases": {"polar orthorhombic (Pca2₁)": {"mean_static_permittivity": {"r²SCAN+rVV10": 29.4, "PBEsol": 30.9, "LDA": 28.2}, "static_permittivity_normal_to_the_film": {"r²SCAN+rVV10": 27.7, "PBEsol": 28.6, "LDA": 26.2}, "static_permittivity_11_22_33": {"r²SCAN+rVV10": [26.4, 29.4, 32.4], "PBEsol": [26.6, 31.8, 34.3], "LDA": [24.7, 29.2, 30.8]}, "mean_optical_permittivity": {"r²SCAN+rVV10": 4.79, "PBEsol": 5.2, "LDA": 5.22}, "e33_C_per_m2": {"r²SCAN+rVV10": -0.63, "PBEsol": -0.65, "LDA": -0.37}, "e31_C_per_m2": {"r²SCAN+rVV10": -1.61, "PBEsol": -1.83, "LDA": -1.07}, "e32_C_per_m2": {"r²SCAN+rVV10": -1.53, "PBEsol": -1.66, "LDA": -1.17}, "e15_C_per_m2": {"r²SCAN+rVV10": -0.28, "PBEsol": -0.26, "LDA": -0.07}, "e24_C_per_m2": {"r²SCAN+rVV10": 0.56, "PBEsol": 0.68, "LDA": 0.77}, "d33f_pm_per_V": {"r²SCAN+rVV10": 0.54, "PBEsol": 0.28, "LDA": 1.1}, "C11_C22_C33_GPa": {"r²SCAN+rVV10": [253, 330, 342], "PBEsol": [237, 312, 327], "LDA": [279, 344, 354]}, "C23_C13_C12_GPa": {"r²SCAN+rVV10": [113, 92, 93], "PBEsol": [106, 84, 81], "LDA": [123, 105, 105]}, "C44_C55_C66_GPa": {"r²SCAN+rVV10": [67, 51, 66], "PBEsol": [63, 42, 62], "LDA": [68, 57, 70]}, "gap_eV": {"r²SCAN+rVV10": 4.28, "PBEsol": 3.79, "LDA": 3.74, "HSE06": 5.4}, "lattice_constants_A": {"r²SCAN+rVV10": [5.314, 5.162, 5.199], "PBEsol": [5.301, 5.156, 5.188], "LDA": [5.247, 5.115, 5.151]}, "no_value": {"r²SCAN": "It distorted past our own limits for counting it as that phase, or changed its variant. It ended 0.37 Å rms from the pure polar phase, with 7 atoms over 0.7 Å from its sites, and 27% of the way to the antipolar phase."}, "what_explains_them_in_r²SCAN+rVV10": {"angles_deg": [91.3, 91.6, 91.4], "volume_per_cation_site_A3": 35.62, "density_g_per_cm3": 7.755, "by_element": {"La": {"coordination": 7.2, "bond_A": 2.448, "bader_charge_e": 2.16, "mean_born_charge_e": 4.24, "shift_against_O_pm_per_MV_per_cm": 1.88, "shift_against_O_pm_per_percent_of_strain": -0.9}, "Hf": {"coordination": 6.5, "bond_A": 2.141, "bader_charge_e": 2.73, "mean_born_charge_e": 5.24, "shift_against_O_pm_per_MV_per_cm": 1.71, "shift_against_O_pm_per_percent_of_strain": -0.37}, "Zr": {"coordination": 6.1, "bond_A": 2.136, "bader_charge_e": 2.67, "mean_born_charge_e": 5.24, "shift_against_O_pm_per_MV_per_cm": 3.89, "shift_against_O_pm_per_percent_of_strain": -0.62}, "O": {"coordination": 3.2, "bond_A": 2.153, "bader_charge_e": -1.36, "mean_born_charge_e": -2.64}}, "mean_stress_in_the_plane_GPa": 5.5, "anions'_mean_polar_shift_A": 0.17, "vacancies'_and_guest_anions'_sites": [{"what": "anion vacancy", "bonded_sites": ["Hf", "La", "Zr"], "nearest_dopant_A": 2.1, "nearest_vacancy_A": 6.1}, {"what": "anion vacancy", "bonded_sites": ["Hf", "Hf", "Hf", "Zr"], "nearest_dopant_A": 4.2, "nearest_vacancy_A": 6.1}], "effective_polar_frequency_per_cm": 252, "ions'_part_of_the_permittivity_33": {"linear": 27.6, "between fields of ±1 MV/cm": 60.6}, "with_the_ions_clamped": {"e33_C_per_m2": 0.42, "C33_GPa": 396}, "ions'_part_of_e33_C_per_m2": {"linear": -1.05, "between strains of ±0.5%": -1.06}}}, "tetragonal (P4₂/nmc)": {"orientation": "It has its fourfold axis at about 55° to the film's normal.", "mean_static_permittivity": {"r²SCAN+rVV10": 35.9, "r²SCAN": 48.6, "PBEsol": 36.3, "LDA": 33.8}, "static_permittivity_normal_to_the_film": {"r²SCAN+rVV10": 29.4, "r²SCAN": 41.3, "PBEsol": 29.5, "LDA": 27.8}, "static_permittivity's_principal_values": {"r²SCAN+rVV10": [27.5, 34.5, 45.6], "r²SCAN": [29.3, 42.2, 74.2], "PBEsol": [28.3, 35.3, 45.4], "LDA": [26.2, 33.2, 42.0]}, "mean_optical_permittivity": {"r²SCAN+rVV10": 4.8, "r²SCAN": 4.77, "PBEsol": 5.22, "LDA": 5.23}, "gap_eV": {"r²SCAN+rVV10": 4.35, "r²SCAN": 4.37, "PBEsol": 3.86, "LDA": 3.85, "HSE06": 5.51}, "lattice_constants_A": {"r²SCAN+rVV10": [5.203, 5.206, 5.211], "r²SCAN": [5.217, 5.218, 5.228], "PBEsol": [5.192, 5.196, 5.2], "LDA": [5.15, 5.155, 5.152]}, "share_of_Hf_and_Zr_with_eight_bonds_of_those_that_vacancies_allow": {"r²SCAN+rVV10": 0.38, "r²SCAN": 0.33, "PBEsol": 0.38, "LDA": 0.43}, "what_explains_them_in_r²SCAN+rVV10": {"angles_deg": [90.7, 92.7, 92.2], "volume_per_cation_site_A3": 35.22, "density_g_per_cm3": 7.844, "by_element": {"La": {"coordination": 7.7, "bond_A": 2.459, "bader_charge_e": 2.16, "mean_born_charge_e": 4.2, "shift_against_O_pm_per_MV_per_cm": 0.99}, "Hf": {"coordination": 6.5, "bond_A": 2.142, "bader_charge_e": 2.73, "mean_born_charge_e": 5.23, "shift_against_O_pm_per_MV_per_cm": 1.26}, "Zr": {"coordination": 6.3, "bond_A": 2.142, "bader_charge_e": 2.68, "mean_born_charge_e": 5.3, "shift_against_O_pm_per_MV_per_cm": 1.27}, "O": {"coordination": 3.2, "bond_A": 2.163, "bader_charge_e": -1.36, "mean_born_charge_e": -2.65}}, "mean_stress_in_the_plane_GPa": 3.9, "anions'_mean_tetragonal_shift_along_a_b_c_A": [0.09, 0.13, 0.18], "vacancies'_and_guest_anions'_sites": [{"what": "anion vacancy", "bonded_sites": ["Zr", "Zr", "Zr", "Zr"], "nearest_dopant_A": 4.2, "nearest_vacancy_A": 6.5}, {"what": "anion vacancy", "bonded_sites": ["Hf", "Hf", "Zr", "Zr"], "nearest_dopant_A": 4.2, "nearest_vacancy_A": 6.5}], "effective_polar_frequency_per_cm": 225, "ions'_part_of_the_permittivity_33": {"linear": 27.6, "between fields of ±1 MV/cm": 28.3}}}, "monoclinic (P2₁/c)": {"orientation": "It has its long axis (when stress-free) at about 55° to the film's normal, its twofold axis at about 55° to the film's normal and the normal within its obtuse angle.", "mean_static_permittivity": {"r²SCAN+rVV10": 21.2, "r²SCAN": 21.7, "PBEsol": 21.9, "LDA": 20.9}, "static_permittivity_normal_to_the_film": {"r²SCAN+rVV10": 21.3, "r²SCAN": 21.7, "PBEsol": 22.0, "LDA": 20.8}, "static_permittivity's_principal_values": {"r²SCAN+rVV10": [18.9, 21.5, 23.0], "r²SCAN": [18.9, 22.1, 24.0], "PBEsol": [19.3, 22.4, 24.1], "LDA": [18.7, 21.5, 22.5]}, "mean_optical_permittivity": {"r²SCAN+rVV10": 4.76, "r²SCAN": 4.73, "PBEsol": 5.17, "LDA": 5.19}, "gap_eV": {"r²SCAN+rVV10": 4.09, "r²SCAN": 4.16, "PBEsol": 3.63, "LDA": 3.57, "HSE06": 5.2}, "lattice_constants_A": {"r²SCAN+rVV10": [5.196, 5.361, 5.059], "r²SCAN": [5.222, 5.37, 5.073], "PBEsol": [5.186, 5.357, 5.047], "LDA": [5.132, 5.321, 5.007]}, "what_explains_them_in_r²SCAN+rVV10": {"angles_deg": [90.6, 94.6, 90.5], "volume_per_cation_site_A3": 35.11, "density_g_per_cm3": 7.867, "by_element": {"La": {"coordination": 6.6, "bond_A": 2.398, "bader_charge_e": 2.15, "mean_born_charge_e": 4.31, "shift_against_O_pm_per_MV_per_cm": 0.8}, "Hf": {"coordination": 6.4, "bond_A": 2.119, "bader_charge_e": 2.71, "mean_born_charge_e": 5.16, "shift_against_O_pm_per_MV_per_cm": 0.64}, "Zr": {"coordination": 6.4, "bond_A": 2.137, "bader_charge_e": 2.67, "mean_born_charge_e": 5.21, "shift_against_O_pm_per_MV_per_cm": 0.7}, "O": {"coordination": 3.2, "bond_A": 2.138, "bader_charge_e": -1.35, "mean_born_charge_e": -2.62}}, "mean_stress_in_the_plane_GPa": -1.8, "vacancies'_and_guest_anions'_sites": [{"what": "anion vacancy", "bonded_sites": ["Hf", "La", "Zr"], "nearest_dopant_A": 2.1, "nearest_vacancy_A": 5.6}, {"what": "anion vacancy", "bonded_sites": ["Hf", "Hf", "Zr"], "nearest_dopant_A": 3.5, "nearest_vacancy_A": 5.6}], "effective_polar_frequency_per_cm": 311, "ions'_part_of_the_permittivity_33": {"linear": 17.2, "between fields of ±1 MV/cm": 17.2}}}}, "changes": {"from": "Hf0.5Zr0.5O2 with La on 12.5% of the cation sites and compensating vacancies on 3.12% of the O sites, as a (111) film at 0% biaxial strain", "the polar phase's static permittivity normal to the film": {"r²SCAN+rVV10": 1.2, "PBEsol": 1.1, "LDA": -0.2, "methods_agree_on_the_sign": "too close to tell", "note": "In at least one method the other case's polar cell is far from its pure phase."}, "the polar phase's e33, in C/m²": {"r²SCAN+rVV10": -0.81, "PBEsol": -0.2, "LDA": 0.16, "methods_agree_on_the_sign": "no", "note": "In at least one method the other case's polar cell is far from its pure phase."}, "the polar phase's d33 with its plane clamped, in pm/V": {"r²SCAN+rVV10": 4.08, "PBEsol": 2.13, "LDA": 2.52, "methods_agree_on_the_sign": "yes", "note": "In at least one method the other case's polar cell is far from its pure phase."}, "the tetragonal phase's static permittivity normal to the film, with its fourfold axis at about 55° to the film's normal": {"r²SCAN+rVV10": 2.0, "r²SCAN": 12.0, "PBEsol": 0.0, "LDA": -2.3, "methods_agree_on_the_sign": "no", "note": "In at least one method the other case's tetragonal cell is far from its pure phase."}}, "r²SCAN+rVV10_structure_of_the_polar_phase": {"cell_A": [[10.627, -0.106, -0.13], [-0.16, 10.322, -0.13], [-0.16, -0.106, 10.397]], "fractional_positions": {"La": "0.9898 0.9947 0.9907; 0.7574 0.5094 0.7570; 0.5015 0.5134 0.4985; 0.4971 0.2316 0.2490", "Hf": "0.9955 0.9875 0.5052; 0.0191 0.7525 0.2520; 0.9844 0.4866 0.4982; 0.0151 0.2616 0.7468; 0.7417 0.7610 0.5040; 0.7385 0.2526 0.5055; 0.4833 0.7556 0.7424; 0.5216 0.7699 0.2435; 0.4879 0.4867 0.0126; 0.5153 0.2551 0.7497; 0.2426 0.0139 0.2298; 0.2393 0.7524 0.0030; 0.2406 0.7494 0.4970; 0.2361 0.2604 0.0030", "Zr": "0.0271 0.7483 0.7381; 0.9840 0.4900 0.9920; 0.0043 0.2555 0.2469; 0.7696 0.9960 0.7379; 0.7767 0.9931 0.2631; 0.7367 0.7662 0.0110; 0.7568 0.4794 0.2668; 0.7349 0.2597 0.0039; 0.4877 0.9840 0.9927; 0.4978 0.9906 0.5058; 0.2636 0.0011 0.7444; 0.2733 0.4866 0.7594; 0.2423 0.4906 0.2402; 0.2377 0.2645 0.5088", "O": "0.8413 0.8484 0.8647; 0.8934 0.8519 0.6235; 0.8755 0.8527 0.3802; 0.8775 0.8409 0.1339; 0.9608 0.5855 0.8109; 0.8335 0.5949 0.5485; 0.9224 0.5912 0.3103; 0.8068 0.5885 0.9998; 0.8783 0.3360 0.8813; 0.8936 0.3524 0.6195; 0.8631 0.3484 0.3766; 0.8807 0.3760 0.1306; 0.9338 0.0916 0.7949; 0.8254 0.0824 0.5628; 0.9495 0.0870 0.3352; 0.8337 0.1206 0.1109; 0.5973 0.8480 0.8835; 0.6344 0.8936 0.6245; 0.6264 0.8821 0.3804; 0.6368 0.9024 0.1321; 0.6165 0.6589 0.6412; 0.6570 0.6395 0.3480; 0.5815 0.6512 0.0955; 0.6061 0.3780 0.8870; 0.6392 0.3678 0.6322; 0.6311 0.3776 0.3800; 0.6324 0.3937 0.1275; 0.6850 0.1450 0.8271; 0.5745 0.1502 0.5797; 0.6805 0.1334 0.3449; 0.5829 0.1449 0.0594; 0.3534 0.8606 0.8669; 0.3848 0.8687 0.6095; 0.3879 0.8561 0.1183; 0.4553 0.5940 0.8485; 0.3394 0.6273 0.6239; 0.4031 0.7158 0.3816; 0.3290 0.6009 0.0949; 0.3661 0.3554 0.8802; 0.3846 0.3574 0.6343; 0.3455 0.3937 0.3748; 0.3703 0.3670 0.1217; 0.4351 0.0882 0.8234; 0.3272 0.1055 0.5835; 0.4106 0.0158 0.3317; 0.3385 0.1024 0.0810; 0.1188 0.8696 0.8652; 0.1417 0.8887 0.6183; 0.1312 0.8909 0.3740; 0.1401 0.8742 0.1270; 0.1965 0.6412 0.8417; 0.0875 0.6490 0.5699; 0.1714 0.6480 0.3321; 0.0731 0.6455 0.0843; 0.1213 0.3839 0.8774; 0.1383 0.3982 0.6267; 0.1001 0.3894 0.3708; 0.1241 0.3850 0.1197; 0.1758 0.1444 0.8442; 0.0811 0.1538 0.5832; 0.1999 0.1676 0.3376; 0.1082 0.1440 0.1140"}}, "notes_on_the_results": {"doubts": ["In every method the polar cell lies 28 to 30% of the way from the pure phase to the tetragonal phase, so its piezoelectric constants can be far from an undistorted one's.", "The polar phase's ions don't respond linearly to fields of ±1 MV/cm in r²SCAN+rVV10, so its linear values may hold only for much smaller ones.", "In every method the tetragonal cell has distorted with the cell's own period, and only 33 to 43% of the Hf and Zr that could have eight bonds keep them. That can halve its permittivity."]}, "run_times": ["one phase's search with PET-MAD, and its r²SCAN+rVV10 relaxations in our DFT code, 3 runs (94 atoms): 1,320 to 1,995 s each on 4 vCPUs (AMD EPYC).", "one phase's search with PET-MAD, and its r²SCAN+rVV10 relaxations in our DFT code, 3 runs (94 atoms): 2,513 to 4,685 s each on 8 vCPUs (AMD EPYC, Intel Xeon).", "one phase's r²SCAN+rVV10 relaxations in our DFT code as a clamped film, with starts and steps from PET-MAD, 3 runs (94 atoms): 251 to 643 s each on 8 vCPUs (AMD EPYC, Intel Xeon).", "r²SCAN+rVV10 relaxations and responses to fields and strains, for 3 phases, in our DFT code (94 atoms): 3,965 s on 16 vCPUs (AMD EPYC).", "the phases relaxed again in r²SCAN, in our DFT code, with steps from PET-MAD (94 atoms): 392 s on 8 vCPUs (AMD EPYC).", "r²SCAN relaxations and responses to fields and strains, for 2 phases, in our DFT code (94 atoms): 1,049 s on 16 vCPUs (AMD EPYC).", "the phases relaxed again in PBEsol, in our DFT code, with steps from PET-MAD (94 atoms): 238 s on 8 vCPUs (Intel Xeon).", "PBEsol relaxations and responses to fields and strains, for 3 phases, in our DFT code (94 atoms): 1,586 s on 16 vCPUs (Intel Xeon).", "the phases relaxed again in LDA, in our DFT code, with steps from PET-MAD (94 atoms): 353 s on 8 vCPUs (Intel Xeon).", "LDA relaxations and responses to fields and strains, for 3 phases, in our DFT code (94 atoms): 1,434 s on 16 vCPUs (Intel Xeon).", "HSE06 single points in our DFT code, with a search for lower electronic states (94 atoms): 30 s on one H100."]}